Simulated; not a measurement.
{"formula": "Y2ZnS", "space_group": "Cmcm", "property": "plasma frequency and Fermi velocity", "method": {"name": "r²SCAN", "program": "The DFT code and BoltzTraP2 26.3.1", "known_error": "In our tests on 28 metals, its plasma frequencies missed the measured ones by 13% in the median and were mostly too high, most of all in the magnets Fe and FeSn, at 1.7 and 2.6 times the measured."}, "notes": ["BoltzTraP2 interpolated the bands from 546 irreducible k-points. The sums over the Fermi surface are at 300 K, without spin–orbit coupling. The plasma frequency is Drude's, unscreened. All electrons are taken to have one mean free path λ, which isn't calculated. Correlations that make electrons heavier are left out."], "values": {"plasma_frequency_eV": 3.27, "rms_fermi_velocity_1e5_m_per_s": 3.96, "resistivity_times_mean_free_path_1e-16_ohm_m2": 19.7, "lowest_plasma_frequency_eV": 2.41, "highest_plasma_frequency_eV": 3.76, "resistivity_times_mean_free_path_along_best_axis_1e-16_ohm_m2": 15.9, "resistivity_times_mean_free_path_along_worst_axis_1e-16_ohm_m2": 30.4}, "structure": {"cell": {"a": 3.941, "b": 22.415, "c": 4.05}, "sites": [["Y", "4c", 0, 0.0722, 0.25], ["Y", "4c", 0, 0.3154, 0.25], ["Zn", "4c", 0, 0.4624, 0.25], ["S", "4c", 0, 0.1936, 0.25]], "relaxed_in": "r²SCAN", "starting_structure": "a calculated one from the Alexandria database"}, "ground_state": {"method": "r²SCAN", "program": "dft", "energy_above_hull_meV_per_atom": 0, "magnetic_order": "none"}, "notes_on_the_results": {"notes": ["The plasma frequency is 3.76 eV along c, 3.48 along a and 2.41 along b, with a root mean square of 3.27. On their own k-mesh, these sums have 0.58 states per eV and atom at the Fermi level.", "The resistivity times λ is 15.9 × 10⁻¹⁶ Ω m² along c, 17.7 along a and 30.4 along b, with a harmonic mean of 19.7."]}, "run_times": {"this_property": ["r²SCAN single point with band energies (8 atoms, 240 k-points, bands at 96 k-points): 16 s on 4 vCPUs (AMD EPYC).", "r²SCAN single point with band energies, 4 runs (8 atoms, 240 k-points): from 9 s (bands at 239 k-points) to 12 s (bands at 546 k-points) on 16 vCPUs (AMD EPYC), summing to 41 s.", "BoltzTraP2, band interpolation and Boltzmann transport, 3 runs (8 atoms): from 3 s (4 bands, 96 irreducible k-points) to 4 s (5 bands, 546 irreducible k-points) on 4 vCPUs (Intel Xeon), summing to 11 s.", "Together these used 13 vCPU-minutes."]}}